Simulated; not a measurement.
{"property": "capture of carriers at a defect's level", "host": "β-Si₃N₄", "formula": "Si3N4", "space_group": "P6_3/m", "defect": "As on a site of N", "symbol": "As_N", "level": "(-2/-3)", "lies_on": "site 2 of N's 2 kinds (3 Si at a mean 1.74 Å in the crystal)", "series": ["Capture at the levels of As_N in β-Si₃N₄", "Capture at the (-2/-3) level of As_N in β-Si₃N₄, alone and with a neighbouring defect", "Capture at the (-2/-3) level of defects on a site of N in β-Si₃N₄", "Capture at the (-2/-3) level of As on an anion's site, in several hosts"], "method": "Every value is calculated by DFT, and not measured, in our plane-wave PAW DFT code. Each is under its method's name: the screened hybrid HSE06; DD-r²SCAN, which is r²SCAN with a share of 1/ε∞ = 0.248 of unscreened exact exchange; the middle-range hybrid HISS; or plain r²SCAN, whose gap is too narrow. The cell has 168 sites, on r²SCAN's lattice, with one mean-value k-point and smooth cutoffs centred on 480 eV (HSE06 and HISS) and 510 eV (DD-r²SCAN and r²SCAN). Each charge's start came from a search of many sites, shapes and spins in r²SCAN and HSE06. HSE06 relaxed those starts. To find two states that a downhill path joins, one charge's structure is then given the other charge and relaxed. Each method relaxed both states at those spins, and followed each along the line through the minima, with closed shells kept unpolarised. Lower electronic states were searched for at both minima's structures, and not at the other points. The points take a looser SCF tolerance than the default, which moved a test's energy by under 0.2 meV. Where the carrier leaves its orbital on the defect, the difference of the two curves is extended as a straight line. Levels have Kumagai and Oba's correction (Phys. Rev. B 89, 195205), and count from that method's own band edges. The ions beyond the cell are added, as a second vibration that a point charge displaces, to the relaxation energies, Huang–Rhys factors, light, barriers and cross-sections. Cross-sections follow Alkauskas, Yan and Van de Walle (Phys. Rev. B 90, 075202), on each method's anharmonic curves. All take HSE06's electron–phonon coupling with the bands within 26 meV of the edge, uncorrected for the cell's charge, and a point charge's Sommerfeld factor at HSE06's harmonic mean mass. That analysis is by our own code. There is no spin–orbit coupling, dispersion term, vibrational entropy or narrowing of the gap by vibrations.", "lab_check": {"result": "This kind missed most of the marks that were set before it was compared with measurements. Only its levels passed. The figures are HSE06's, mostly for Si, Ge and GaN, and no gate oxide or silicon nitride was checked.", "levels": "Passed in HSE06 and DD-r²SCAN, and missed in the other two. 55 of 57 were found, and missed by 0.13 eV on average (10% of the gap), and by up to 0.67. DD-r²SCAN's missed by 0.13, HISS's by 0.18 and r²SCAN's by 0.28. Differences within a host missed by 0.14 eV, which is 90% of their mean size, though those over 0.2 eV had the right sign in 93% of pairs. The only three in oxides (Ga₂O₃ and ZnO) were all about 0.4 eV too shallow (34 to 71% of their depth). HSE06's gaps of GaN and AlN are 8% too narrow, and the other hybrids' 5 to 16% too wide. Oxides' gaps may be further off.", "relaxation_energies": "Missed. 20 were too large by 0.17 eV on average (53% of the measured mean), as an offset and not a factor, and the other hybrids' were larger still. In GaN about 0.07 eV of that comes from how the measured ones are defined. Changes within a host were good to 28%, and those over 0.1 eV had the right sign in 96% of pairs. Ten phonon energies were 37% too low, largely as they leave out the ions beyond the cell.", "light": "Missed. All 16 energies were too low, by 0.45 eV on average (17%; DD-r²SCAN's missed by 12% and HISS's by 11%) and by up to 1.3 in ZnO, though changes over 0.2 eV within a host all had the right sign. Ten widths in GaN were within 11% on average, but their order was unreliable.", "cross_sections": "Missed badly. 30 of 44 got a value. The 16 that release under three times their relaxation energy were off by a median factor of 10, and by up to 10⁵. The other 14 were off by a median factor of about 6,000, and by up to 10¹⁰ or more, nearly all too low, as were all 7 at attractive centres.", "barriers": "Missed. The cross-sections' own had a value for only 11, which missed by 0.02 eV on average, or as much as their size. Of the 16 classical barriers on the curves, 8 were under 0.1 eV, and the rest were 0.12 to 2.3 eV. So a high barrier or a small cross-section here doesn't show that the real capture is slow."}, "known_error": "A random sample, of 69 levels of 25 defects, was repeated in HSE06 in a cell about twice as large, at one k-point. In gaps over 2 eV the levels moved by 0.3% of the gap on average, the relaxation energies by 1.5% of their mean and the barriers by 5% of theirs. In narrower gaps those were 1.3%, 7% and 27%, the last mostly in a few cases. Cross-sections typically moved under twofold, but at worst by over 10⁵ (in Ge). By the later, fuller set of those repeats, about one in nine distances between the minima, and one in seven Huang–Rhys factors, moved by 10% or more. Searching 26 crossings in all coordinates changed their barriers by about 20% of their mean, and lowered 5 by over 0.1 eV. In a small cell, VASP's HSE06 repeated 172 sums of the two relaxation energies to 0.3% of their mean in the wider gaps, and to 0.5% in the narrower. In one more it ended in another electronic state, and was 55% higher. A barrier that rests on an extended curve is rough. Searching 47 defects again, with three times the random moves, found a state that was over 0.1 eV lower at 5 of their 154 stable charges (3%), all in oxides.", "definitions": "Q is the mass-weighted distance along the straight line from the higher charge's minimum (x = 0) to the lower's (x = 1). A charge's relaxation energy is its energy at the other's structure above its own minimum. Its phonon energy is from the cell's curvature along Q about that minimum, and its Huang–Rhys factor counts the phonons in its relaxation. A barrier on the curves is the least classical energy at which the two states meet, with the carrier at its band's edge. Tunnelling or a crossing off the line can make a real activation energy far lower, and a repulsive centre's field adds to it. Marcus's is (released − λ)²/4λ, for the mean relaxation energy λ, where the two are within twofold. A capture is inverted if it releases more than the final charge's relaxation energy. Light's energies are vertical ones, between the level and that band's edge. They're given where they lie in the gap and both charges keep the carrier on the defect, and don't show that it glows. A width is at half height, for a Gaussian. It takes one vibration along the line for all those in the cell, and so is narrower than they would give wherever soft and stiff ones both take part. A cross-section is for direct capture by many phonons alone, into one final structure, and is the coefficient over √(3kT/m), with the density-of-states mass. It leaves out capture through excited or hydrogen-like states, other vibrations, Auger capture and light, so a real one can be far larger. The carrier is taken to be in its band, though many oxides trap holes by themselves. A host's atom between the sites, with an empty site beside it, has sometimes just swung aside by about 1 Å, with its bonds whole. A small v is a vacancy.", "notes_with_values_in_HSE06_unless_they_name_another_method": ["Some of these results are doubtful; see the notes after them."], "band_gap_eV": {"HSE06": 5.77, "DD-r²SCAN": 6.95, "HISS": 6.62, "r²SCAN": 4.99}, "level_above_valence_band_eV": {"HSE06": 5.21, "DD-r²SCAN": 5.96, "HISS": 6.08, "r²SCAN": 4.5}, "distance_between_the_minima_u½Å": {"HSE06": 5.2, "DD-r²SCAN": 5.38, "HISS": 3.63, "r²SCAN": 5.15}, "longest_move_of_an_atom_Å": {"HSE06": 0.44, "DD-r²SCAN": 0.45, "HISS": 0.32, "r²SCAN": 0.43}, "part_of_each_relaxation_energy_from_ions_beyond_the_cell_eV": 0.21, "states": [{"charge": -2, "net_spin_μB": 0, "structure_in_HSE06": "One As lies between the sites, with 4 Si at 2.19 to 2.83 Å and 2 N at 2.71 to 2.75 Å. A 3-fold site of N is empty, 1.57 Å from the As. Of the host's other atoms, these have drawn together: Si–Si from 3.05 to 2.43 Å. Of the host's other atoms, these have drawn apart: Si–N from 1.74 to 2.62 Å.", "relaxation_energy_eV": {"HSE06": 1.08, "DD-r²SCAN": 1.25, "HISS": 1.21, "r²SCAN": 1.02}, "phonon_energy_meV": {"HSE06": 21, "DD-r²SCAN": 22, "HISS": 26, "r²SCAN": 21}, "Huang_Rhys_factor": {"HSE06": 43.0, "DD-r²SCAN": 49.0, "HISS": 41.0, "r²SCAN": 41.0}}, {"charge": -3, "net_spin_μB": 1, "structure_in_HSE06": "One As lies between the sites, with 4 Si at 2.28 to 2.68 Å and 4 N at 2.75 to 2.86 Å. A 3-fold site of N is empty, 1.97 Å from the As.", "relaxation_energy_eV": {"HSE06": 1.16, "DD-r²SCAN": 1.22, "HISS": 1.21, "r²SCAN": 1.15}, "phonon_energy_meV": {"HSE06": 24, "DD-r²SCAN": 22, "HISS": 28, "r²SCAN": 24}, "Huang_Rhys_factor": {"HSE06": 42.0, "DD-r²SCAN": 48.0, "HISS": 38.0, "r²SCAN": 42.0}}], "electron_capture": {"reaction": "As_N(-2) + e⁻ → As_N(-3)", "centre": "repulsive", "energy_released_eV": {"HSE06": 0.56, "DD-r²SCAN": 0.99, "HISS": 0.54, "r²SCAN": 0.49}, "barrier_on_the_curves_eV": {"DD-r²SCAN": 0.02}, "Marcus's_barrier_eV": {"HSE06": 0.07, "DD-r²SCAN": 0.01, "HISS": 0.09, "r²SCAN": 0.08}, "absorbed_light_that_frees_the_carrier_eV": {"HSE06": 1.64, "DD-r²SCAN": 2.24, "HISS": 1.75, "r²SCAN": 1.51}, "doubts_on_the_cross_section": "A point charge overstates the repulsion of so heavy or weakly screened a carrier.", "direct_multiphonon_cross_section_at_300_K_cm²": {"HSE06": 1e-21, "DD-r²SCAN": 3.5e-20, "r²SCAN": 5e-22}, "its_range_among_the_hybrids_in_decades": 1.5, "in_HSE06": {"coupling_eV_per_u½Å": 0.0094, "coupling_taken_at": "As_N(-3)", "Sommerfeld_factor_at_300_K": 1.1e-05, "coefficient_at_300_K_cm³_per_s": 1.4e-14, "cross_section_cm²": {"150 K": 4.5e-24, "450 K": 1.1e-20}, "its_activation_energy_near_300_K_eV": 0.17}}, "hole_capture": {"reaction": "As_N(-3) + h⁺ → As_N(-2)", "centre": "attractive", "energy_released_eV": {"HSE06": 5.21, "DD-r²SCAN": 5.96, "HISS": 6.08, "r²SCAN": 4.5}, "barrier_rests_on_an_extended_curve_in": "HSE06, DD-r²SCAN, HISS and r²SCAN", "barrier_on_the_curves_eV": {"HSE06": "over 2.5", "DD-r²SCAN": "over 2.5", "HISS": "over 2.5", "r²SCAN": "over 2.5"}, "Marcus's_barrier_eV": {"HSE06": "over 2.5", "DD-r²SCAN": "over 2.5", "HISS": "over 2.5", "r²SCAN": "over 2.5"}, "emitted_light_eV": {"HSE06": 4.13, "DD-r²SCAN": 4.71, "HISS": 4.87, "r²SCAN": 3.48}, "its_width_at_0_K_eV": {"HSE06": 0.44, "DD-r²SCAN": 0.45, "HISS": 0.52, "r²SCAN": 0.43}, "doubts_on_the_cross_section": "In HSE06 the capture releases over three times its relaxation energy, where one vibration gives far too little, and other routes usually take over. An attractive centre often captures much faster through its hydrogen-like states.", "direct_multiphonon_cross_section_at_300_K_cm²": {"HSE06": "under 1e-24", "DD-r²SCAN": "under 1e-24", "r²SCAN": "under 1e-24"}, "in_HSE06": {"coupling_eV_per_u½Å": 0.0046, "coupling_taken_at": "As_N(-2)", "Sommerfeld_factor_at_300_K": 62.0}}, "agreement_between_methods": {"the_level_lies": {"in the gap's upper half": "HSE06, DD-r²SCAN, HISS and r²SCAN"}, "the_lower_barrier_on_the_curves_is": {"the electron's": "HSE06, DD-r²SCAN, HISS and r²SCAN"}, "the_electron's_capture_is": {"not inverted": "HSE06, DD-r²SCAN, HISS and r²SCAN"}, "the_hole's_capture_is": {"inverted": "HSE06, DD-r²SCAN, HISS and r²SCAN"}, "range_of_λ_among_the_hybrids_as_percent_of_its_mean": 9}, "atoms_in_HSE06": {"orbital_that_takes_the_carrier": "By Löwdin's projections at x = 0.5 and one k-point, which can make like atoms differ, it has 28% on As1 (mostly p), 22% on Si3 (mostly p), 12% on Si2 (mostly p) and 5% on N2 (mostly p), and 3% on the half of the atoms that is furthest from the defect.", "bonds_and_near_distances_that_change_most_Å_from_-2_to_-3": ["Si1–N1 2.624 → 1.982", "Si2–Si1 2.428 → 2.578", "Si3–As1 2.231 → 2.334", "Si2–N4 1.785 → 1.881", "Si3–N3 1.754 → 1.842", "Si1–As1 2.195 → 2.283"], "columns": "atom | place at x = 0, in Å from the defect's middle | move to x = 1, in Å | moments at x = 0 and 1, in μB | Bader charges likewise", "nearest_atoms": ["As1 | 0.75 -0.12 0.19 | 0.40 0.07 0.04 | 0.00 0.23 | -1.23 -1.20", "Si1 | -0.83 -1.38 -0.66 | 0.28 -0.09 0.33 | 0.00 0.10 | 1.96 2.21", "Si2 | -0.71 0.85 -1.62 | -0.06 0.02 0.22 | 0.00 0.12 | 2.25 1.88", "Si3 | -0.68 1.11 1.38 | 0.01 -0.01 -0.23 | 0.00 0.15 | 2.71 2.20", "N1 | 0.23 -2.43 1.50 | -0.10 0.07 -0.20 | 0.00 0.00 | -2.29 -2.35", "N2 | -2.13 2.08 1.28 | -0.04 0.03 0.03 | 0.00 0.05 | -2.38 -2.38", "N3 | -0.76 0.11 2.82 | -0.02 0.01 -0.12 | 0.00 0.00 | -2.39 -2.38", "N4 | -0.62 0.12 -3.25 | -0.08 -0.01 0.13 | 0.00 0.01 | -2.41 -2.38"]}, "curves_in_HSE06": {"columns": "x | Q in u½Å | the cell's energy in eV above its own minimum, of As_N(-2) | of As_N(-3). Brackets mark a point that the curve leaves out, as one charge's electrons are changing their state there or before it, and a dash one that wasn't obtained.", "points": ["-1.17 | -6.07 | 2.608 | –", "-0.88 | -4.57 | 1.413 | –", "-0.60 | -3.12 | 0.621 | (2.136)", "-0.34 | -1.78 | 0.190 | (1.565)", "0.00 | 0.00 | 0.000 | 0.958", "0.25 | 1.30 | 0.079 | 0.585", "0.50 | 2.60 | 0.277 | 0.290", "0.75 | 3.90 | 0.544 | 0.085", "1.00 | 5.20 | 0.874 | 0.000", "1.34 | 6.94 | 1.619 | 0.285", "1.46 | 7.61 | 2.126 | 0.644", "1.63 | 8.46 | 3.115 | 1.464", "1.77 | 9.20 | (4.456) | 2.672"]}, "host_crystal": {"primitive_cell_Å": ["0.0000 0.0000 -2.9061", "3.8027 -6.5865 0.0000", "-7.6055 0.0000 0.0000"], "supercell_matrix": [[0, 2, 1], [0, 1, -1], [-4, -1, 0]], "nearest_image_Å": 13.2, "means_over_directions_in_r²SCAN": {"optical_permittivity": 4.02, "static_permittivity": 7.75, "mean_longitudinal_optical_phonon_meV": 130}, "masses_of_one_band_and_valley_in_HSE06": {"electron": {"density_of_states": 0.71, "harmonic_mean": 0.47}, "hole": {"density_of_states": 1.0, "harmonic_mean": 0.96}}}, "notes_on_the_results": {"notes_with_values_in_HSE06_unless_they_name_another_method": ["In As_N(-2), As has left its site.", "In As_N(-3), As has left its site.", "As_N(-3) is never the lowest charge (a negative U), by at least 0.12 eV: -2 and -4 are equal at 5.11 eV from the valence band's edge.", "When the lowest As_N(-2) was given an electron, it relaxed to a state 0.92 eV above the lowest As_N(-3).", "In HISS an atom ended over 0.25 Å from its start, so the values are for another structure than HSE06's."]}, "run_times": ["HSE06 relaxation and search for lower electronic states in our DFT code, 4 runs (168 atoms): 19 to 27 s each on one H200.", "HSE06 in our DFT code: both charges' relaxations, the points of both curves, and the searches for lower electronic states (168 atoms): 140 s on one H200.", "HSE06 relaxation of the perfect supercell, and band edges in the primitive cell, in our DFT code (168 atoms): 27 s on one H200.", "HSE06 electron–phonon couplings with the band edges in our DFT code (168 atoms): 81 s on one H200.", "DD-r²SCAN in our DFT code: both charges' relaxations, the points of both curves, and the searches for lower electronic states (168 atoms): 171 s on one H200.", "DD-r²SCAN relaxation of the perfect supercell, and band edges in the primitive cell, in our DFT code (168 atoms): 17 s on one H200.", "HISS in our DFT code: both charges' relaxations, the points of both curves, and the searches for lower electronic states (168 atoms): 197 s on one H200.", "HISS relaxation of the perfect supercell, and band edges in the primitive cell, in our DFT code (168 atoms): 37 s on one H200.", "r²SCAN in our DFT code: both charges' relaxations, the points of both curves, and the searches for lower electronic states (168 atoms): 537 s on 32 vCPUs (AMD EPYC).", "r²SCAN relaxation of the perfect supercell, and band edges in the primitive cell, in our DFT code (168 atoms): 12 s on 32 vCPUs (AMD EPYC)."]}